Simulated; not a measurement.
{"formula": "Hf2ON2", "space_group": "I4/mmm", "property": "shifts of the vibrations at Γ with pressure", "method": {"name": "harmonic modes at Γ, from force constants by perturbation theory in r²SCAN, in cells with 2% less and more volume, with the shape and atoms relaxed", "program": "The DFT code, with our own scripts for the modes and their slopes", "known_error": "In our tests on 14 insulators without moments, half of 62 measured slopes, all under 10 cm⁻¹ per GPa, were met within 0.4, and nine in ten within 1.1."}, "notes": ["A Grüneisen parameter is −d ln ν/d ln V, and a slope is that times the frequency over the bulk modulus, both at zero pressure and 0 K.", "In our tests, two codes' Grüneisen parameters differed by up to 0.15 for lines above 170 cm⁻¹, and mostly by up to 0.4 for those from 90 to 150, and none under 90 was compared. For a line near 90 cm⁻¹ that pressure softens fast, they were −5.9 and −4.4.", "Polar modes are taken at their transverse frequencies.", "The values leave out spin–orbit coupling.", "The remaining notes are on the crystal's structure and ground state.", "The gap in r²SCAN is typically 20 to 30% too narrow, by our tests."], "structure": {"cell": {"a": 3.991, "c": 10.852}, "sites": [["Hf", "4e", 0, 0, 0.179], ["O", "2a", 0, 0, 0], ["N", "4d", 0, 0.5, 0.25]], "relaxed_in": "r²SCAN", "starting_structure": "a calculated one from the Open Quantum Materials Database"}, "values": {"highest_mode_slope_cm-1_per_GPa": 8.2, "highest_mode_gruneisen_parameter": 1.72, "least_gruneisen_parameter_of_modes_from_50_cm-1": -3.67, "modes": [{"frequency_cm-1": 170, "symmetry": "Eg", "allowed_in": "Raman", "gruneisen_parameter": 1.19, "slope_cm-1_per_GPa": 1.2, "kinetic_energy_and_motion": "Hf 100%"}, {"frequency_cm-1": 181, "symmetry": "Eu", "allowed_in": "infrared", "gruneisen_parameter": -3.67, "slope_cm-1_per_GPa": -4.0, "kinetic_energy_and_motion": "O 95%"}, {"frequency_cm-1": 263, "symmetry": "A1g", "allowed_in": "Raman", "gruneisen_parameter": 1.17, "slope_cm-1_per_GPa": 1.8, "kinetic_energy_and_motion": "Hf 100%"}, {"frequency_cm-1": 388, "symmetry": "B1g", "allowed_in": "Raman", "gruneisen_parameter": 0.93, "slope_cm-1_per_GPa": 2.2, "kinetic_energy_and_motion": "N 100%"}, {"frequency_cm-1": 441, "symmetry": "Eu", "allowed_in": "infrared", "gruneisen_parameter": 2.8, "slope_cm-1_per_GPa": 7.4, "kinetic_energy_and_motion": "N 90%"}, {"frequency_cm-1": 518, "symmetry": "A2u", "allowed_in": "infrared", "gruneisen_parameter": 1.01, "slope_cm-1_per_GPa": 3.1, "kinetic_energy_and_motion": "N 90%"}, {"frequency_cm-1": 670, "symmetry": "Eg", "allowed_in": "Raman", "gruneisen_parameter": 1.6, "slope_cm-1_per_GPa": 6.4, "kinetic_energy_and_motion": "N 100%"}, {"frequency_cm-1": 800, "symmetry": "A2u", "allowed_in": "infrared", "gruneisen_parameter": 1.72, "slope_cm-1_per_GPa": 8.2, "kinetic_energy_and_motion": "O 94%; stretches Hf–O"}], "bulk_modulus_GPa": 167, "percent_change_of_axes_for_1_percent_of_volume": {"a": 0.38, "c": 0.24}}, "ground_state": {"method": "r²SCAN", "program": "dft", "energy_above_hull_meV_per_atom": 46, "magnetic_order": "none"}, "notes_on_the_results": {"notes": ["A separate calculation of its harmonic spectrum, by frozen waves, found no imaginary mode at its own wavevectors.", "The remaining notes are on the crystal's structure and ground state.", "The crystal's relaxation began in space group C2/m with 5 atoms in the primitive cell, and ended within 0.03 Å of the higher symmetry of space group I4/mmm.", "The crystal lies 46 meV per atom above another structure of this formula, one from the Materials Project in space group P1."]}, "run_times": {"this_property": ["r²SCAN relaxation in a fixed cell, 6 runs (5 atoms, 512 k-points): from 15 s (1 step) to 25 s (3 steps) on 4 vCPUs (AMD EPYC), summing to 2.0 min.", "r²SCAN DFPT Γ-point phonons with their ground state, 3 runs (5 atoms, 192 k-points): 30 to 55 s each on 16 vCPUs (AMD EPYC), summing to 2.1 min.", "Together these used 41 vCPU-minutes."]}}